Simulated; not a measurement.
{"formula": "Tl6SeI4", "space_group": "P4/mnc", "property": "the band gap in LAK, TASK, mTASK or HLE17, semilocal stand-ins for a hybrid", "method": {"name": "a meta-GGA made for gaps, starting from the crystal as relaxed in r²SCAN+rVV10", "program": "VASP 6.6.1", "settings": {"functional": "mTASK"}, "run_in": "mTASK", "in_general": "Each meta-GGA is self-consistent on the ground state's structure and magnetic order, without spin–orbit coupling. Against measured gaps, our mean signed errors for s–p semiconductors and for insulators over 4.5 eV were: TASK +0.1 and −0.5 eV, mTASK +0.4 and +0.5, LAK −0.2 and −2.4, HLE17 −0.3 and −1.7, and r²SCAN −0.6 and −2.5. All were low for oxides with empty d shells, and TASK averaged −0.7 in oxides and fluorides. VASP gives the levels, and our own scripts find the band edges. Any check in GPAW calls Libxc through a wrapper of our own for LAK and HLE17, and makes some of its PAW files afresh.", "caveats": ["With Tl, Pb or Bi, mTASK's gaps lay 1.0 eV over the measured ones on average in our six tests, partly for want of spin–orbit coupling."]}, "notes": ["With Tl, Pb or Bi, mTASK's gaps lay 1.0 eV over the measured ones on average in our six tests, partly for want of spin–orbit coupling."], "values": {"band_gap_in_mTASK_in_eV": 2.99, "excess_of_the_least_direct_gap_over_the_band_gap_in_mTASK_in_eV": 0}, "structure": {"cell": {"a": 9.126, "c": 9.696}, "sites": [["Tl", "4e", 0, 0, 0.3064], ["Tl", "8h", 0.1106, 0.3181, 0], ["Se", "2a", 0, 0, 0], ["I", "8g", 0.1632, 0.6632, 0.25]], "relaxed_in": "r²SCAN+rVV10", "starting_structure": "a measured one from the Crystallography Open Database"}, "notes_on_the_results": {"notes": ["Band gap in mTASK, by VASP, on the structure that r²SCAN+rVV10 gave: 2.99 eV, direct, at Γ.", "Band gap in r²SCAN+rVV10 itself, by our DFT code in the ground state: 1.67 eV, direct, at Γ."]}, "run_times": {"this_calculation": ["VASP, mTASK ground state and band-edge search (22 atoms, 3×3×3 k-mesh): 25 min on 16 vCPUs (AMD EPYC)."]}}